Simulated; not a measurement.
{"formula": "InAsS3", "space_group": "Cmc2_1", "property": "point defect", "of": {"defect": "S on As's site"}, "method": {"name": "HSE06 supercell at one k-point, with the atoms held where r²SCAN+rVV10 left them after a search in PBEsol, and corrected for its size", "program": "VASP 6.6.1, with our DFT code for the band gap and the permittivities, and pydefect 0.10.1 for the correction"}, "notes": ["Charges from +1 to −1 were calculated, in a supercell of 50 atoms whose images lie 9.7 Å apart. There, at one mean-value k-point, away from Γ, VASP relaxed eleven defect structures with PBEsol, and then, with r²SCAN+rVV10, the best at each charge that the defect held. A relaxation stops, often at its first step in the second functional, once it is predicted to gain under 4 meV more in the first or 8 meV in the second, and that gain is counted. One that runs out of steps may have up to 50 meV left. The size correction (after Kumagai and Oba) uses a static permittivity of 8 to 96 by axis.", "Only the nearest neighbours are listed, so longer bonds may be left out.", "The remaining notes are on the crystal's structure and ground state.", "The gap in r²SCAN+rVV10 is typically 20 to 30% too narrow, by our tests."], "values": {"host_band_gap_eV": 1.5, "stable_charges": [1, -1], "transition_levels": [{"charges": "+1/-1", "above_valence_band_eV": 0.54, "below_conduction_band_eV": 0.96}]}, "structure": {"cell": {"a": 3.692, "b": 18.704, "c": 6.313}, "sites": [["In", "4a", 0, 0.164, 0], ["As", "4a", 0, 0.3546, 0.001], ["S", "4a", 0, 0.0803, 0.3419], ["S", "4a", 0, 0.2505, 0.6501], ["S", "4a", 0, 0.4137, 0.3225]], "relaxed_in": "r²SCAN+rVV10", "starting_structure": "a calculated one from the Alexandria database"}, "ground_state": {"method": "r²SCAN+rVV10", "program": "our DFT code", "energy_above_hull_meV_per_atom": 40, "magnetic_order": "none"}, "notes_on_the_results": {"notes": ["VASP then ran HSE06 on three of the defect's structures and on the perfect cell, with the atoms held. Those are the states that were stable in r²SCAN or might become so, and the hybrid hasn't tested any other charge. The valence-band top is the perfect cell's highest level, moved by r²SCAN's step from its k-point to the true top, and the gap of 1.5 eV is HSE06's by our DFT code.", "As the Fermi level rises through the gap, the defect's charge goes from +1 to −1. (+1/−1) lies 0.54 eV above the valence-band top and 0.96 eV below the conduction-band bottom. It takes more than one electron at once (negative U), and there the charge 0 lies 0.12 eV higher.", "Counting from the valence-band top, the study from r²SCAN+rVV10's energies, in the same gap, has (+1/0) at 0.50 eV; (0/−1) at 0.50 eV.", "At a charge of +1, it has 3 S at 2.05 to 2.17 Å, where As had 3 S at 2.31 to 2.43 Å, and lies 0.3 Å off the site. At a charge of −1, it has 2 S at 2.07 Å, where As had 3 S at 2.31 to 2.43 Å (of which 1 S is now 3.11 Å away), and lies 0.6 Å off the site."], "on_the_method": {"known_error": "This sort of defect wasn't checked systematically, but donors' levels deeper than 0.1 eV were 0.3 eV from measured ones on average, and anion vacancies' 0.5 eV."}}, "run_times": {"this_property": ["Our DFT code, r²SCAN single point, 2 runs (10 atoms): 10 s (40 k-points) and 15 s (200 k-points) on 4 vCPUs (AMD EPYC).", "Our DFT code, r²SCAN single point with band energies, 3 runs (10 atoms, 40 k-points): from 10 s (bands at 8 k-points) to 21 s (bands at 63 k-points) on 4 vCPUs (AMD EPYC), summing to 45 s.", "Our DFT code, HSE06 single point with band energies (10 atoms, 100 k-points, bands at 2 k-points): 2.2 min on 16 vCPUs (Intel Xeon).", "Our DFT code, r²SCAN single point with band energies (10 atoms, 135 k-points, bands at 4 k-points): 17 s on 4 vCPUs (Intel Xeon).", "Our DFT code, r²SCAN DFPT Γ-point phonons, permittivity and Born charges with their ground state (10 atoms, 60 k-points, 240-point k-mesh for the density and further k-points of its own for the field's response): 67 s on 16 vCPUs (Intel Xeon).", "pydefect, finite-size charge corrections, 12 runs: 2 to 4 s each on 4 vCPUs (Intel Xeon), summing to 31 s.", "Its runs, timed or not, include those on the perfect crystal, and the semilocal search for the defect's structures."]}}